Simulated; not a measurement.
{"subject": "Segregation of Mo in place of Si to the coincidence interface of tetragonal MoSi2(110) with Si-terminated 3C-SiC(111)", "series": ["Guests in place of Si at the coincidence interface of tetragonal MoSi2(110) with Si-terminated 3C-SiC(111), in which the guest changes", "Mo in place of Si at the interfaces of MoSi2 (C11b), in which the other material or the faces that meet changes"], "method": "Plane-wave PAW r²SCAN, at a cutoff of 450 eV, with no spin–orbit coupling, zero-point energy or entropy. The periodic cell has 144 sites and one guest for every 0.71 nm² of the interface, 9.0 Å from its images. Its size is fixed, and its second interface, whose atoms are held, is 13.5 Å away across the MoSi2. The learned potential PET-MAD proposed forms at the interface from 73 starts. r²SCAN relaxed 7 of those forms, mostly the likeliest to be lowest. The perfect crystal, in a cell of 81 sites, was searched likewise. A guest beside a vacancy wasn't tried, and a large one may lie lower there. Nor was it tried on the sites of the SiC or inside that, where it may lie lower. Relaxations ran to 0.015 eV/Å, looser than the program's default, on 6 k-points with a Gaussian smearing of 0.25 eV. Each energy is a single point on 35 k-points, at a smearing of 0.15 eV, with a search for lower electronic states, extrapolated to no smearing. In those the program solves a few k-points and interpolates to the rest, which isn't its default, and the search's trials take a coarser mesh. The other cells' meshes are about as dense. The other methods are such single points on r²SCAN's lowest structures, scaled to their own volume of MoSi2: PBEsol (390 eV, lengths × 0.9978) and RPBE (390 eV, lengths × 1.0101). Neighbours are an element's atoms up to 1.25 times as far as its nearest. A segregation energy is a form's energy less that of the guest's lowest form in the perfect crystal, so a negative one means that the interface binds it. The perfect crystal's lowest form was also relaxed in r²SCAN in a cell of 432 sites. That changes its lowest energy by -0.07 eV in r²SCAN, -0.08 eV in PBEsol and -0.06 eV in RPBE, and the segregation energies count from there. Whether the guest would dissolve or precipitate isn't tested.", "known_errors": "In our tests on 6 cases at interfaces, twice the area moved the lowest segregation energy by 0.04 eV on average (8% of the mean size, and at most 0.11 eV), and the change in the work of separation by 0.07 eV on average (8% of the mean size, and at most 0.18 eV). Harder searches on other potentials found a form over 0.05 eV lower, in the bulk or at the interface, in none of 20 random cases, and on the faces in 4 of 20. None of those tests had a compound wire or SiO2. In MoSi2 and WSi2 a defect's energy can converge slowly with the cell's size. So a weak binding's sign may differ at a lower coverage. ", "lab_check": "Too few measurements could be compared to pass or fail our segregation energies at interfaces. Against the only one, a loosely measured enthalpy at Al's interface with Al₂O₃, r²SCAN bound the guest too weakly, by 57% of the measured size.", "clean_interface": {"method": "r²SCAN", "surface_cells_of_wire_and_partner": [4, 9], "angle_between_their_shortest_lattice_vectors_deg": 0.1, "wire_strain_percent": 0, "partner_principal_strains_percent": [-2.0, -2.3], "wire_thickness_A": 13.5, "partner_thickness_A": 10.5, "wire_atoms_in_a_full_layer": 12, "wire_atoms_added_at_the_interface": 0, "wires_outer_layers": [{"atoms": 12, "spacing_from_the_partners_first_layer_A": 2.42}], "pairs_across_the_interface": {"Mo-C": {"shortest_A": 3.04}, "Mo-Si": {"shortest_A": 2.52, "within_3.18_A": {"pairs_per_nm2": 9.9, "mean_A": 2.78}}, "Si-C": {"shortest_A": 3.09}, "Si-Si": {"shortest_A": 2.34, "within_2.66_A": {"pairs_per_nm2": 2.8, "mean_A": 2.4}}}, "work_of_separation_J_m2": 3.28, "work_of_parting_one_layer_within_the_wire_J_m2": 4.05, "found_by": "learned potentials' searches over translations and the number of the wire's formula units, with the lowest forms relaxed in r²SCAN. The orientation and termination were chosen, and the interface was kept sharp."}, "in_the_perfect_crystal": [{"form": "in place of Si", "r²SCAN": {"site_without_the_guest": {"neighbours": "9 Si at a mean 2.88 Å and 5 Mo at a mean 2.60 Å", "Voronoi_volume_A3": 13.4}, "guest_to_neighbours_A": {"Mo": [2.56, 2.67, 2.67, 2.67, 2.67], "Si": [2.65, 2.65, 2.65, 2.65, 2.67, 3.18, 3.18, 3.19, 3.19]}, "guest_Voronoi_volume_A3": 13.9, "largest_move_of_the_host_A": 0.06, "guest_Bader_charge_e": 0.44, "guest_Hirshfeld_moment_muB": 0.85}, "PBEsol": {"guest_Hirshfeld_moment_muB": 0.55}, "RPBE": {"guest_Hirshfeld_moment_muB": 0.68}}], "at_the_interface": [{"form": "in place of Si, 0.6 Å from the plane", "such_places_per_nm2": 1.41, "r²SCAN": {"site_without_the_guest": {"neighbours": "8 Si at a mean 2.80 Å, 4 Mo at a mean 2.59 Å and 1 C at a mean 3.09 Å", "Voronoi_volume_A3": 13.9}, "guest_off_that_site_A": 0.73, "guest_to_neighbours_A": {"C": [2.31], "Si": [2.52, 2.54, 2.65, 2.68, 2.69, 2.71, 3.12], "Mo": [2.66, 2.7, 2.73, 3.18]}, "guest_Voronoi_volume_A3": 14.2, "largest_move_of_the_host_A": 0.22, "guest_Bader_charge_e": 0.48, "guest_Hirshfeld_moment_muB": 0.0, "segregation_energy_eV": -3.43}, "PBEsol": {"guest_Hirshfeld_moment_muB": 0.0}, "RPBE": {"guest_Hirshfeld_moment_muB": 0.0}}, {"form": "in place of Si, 0.6 Å from the plane", "such_places_per_nm2": 1.41, "r²SCAN": {"site_without_the_guest": {"neighbours": "7 Si at a mean 2.74 Å, 4 Mo at a mean 2.61 Å and 1 C at a mean 3.15 Å", "Voronoi_volume_A3": 14.1}, "guest_off_that_site_A": 0.78, "guest_to_neighbours_A": {"C": [2.34], "Si": [2.5, 2.58, 2.59, 2.62, 2.64, 2.71, 3.08], "Mo": [2.6, 2.81, 2.91, 3.24]}, "guest_Voronoi_volume_A3": 14.4, "largest_move_of_the_host_A": 0.3, "guest_Bader_charge_e": 0.28, "guest_Hirshfeld_moment_muB": 0.0, "segregation_energy_eV": -3.24}}, {"form": "in place of Si, 0.7 Å from the plane", "such_places_per_nm2": 1.41, "r²SCAN": {"site_without_the_guest": {"neighbours": "8 Si at a mean 2.81 Å, 4 Mo at a mean 2.59 Å and 2 C at a mean 3.50 Å", "Voronoi_volume_A3": 14.2}, "guest_off_that_site_A": 0.65, "guest_to_neighbours_A": {"C": [2.48], "Si": [2.51, 2.57, 2.64, 2.66, 2.72, 3.01, 3.02], "Mo": [2.54, 2.74, 2.77, 3.15]}, "guest_Voronoi_volume_A3": 14.5, "largest_move_of_the_host_A": 0.28, "guest_Bader_charge_e": 0.44, "guest_Hirshfeld_moment_muB": 0.0, "segregation_energy_eV": -2.86}}, {"form": "in place of Si, 0.6 Å from the plane", "such_places_per_nm2": 1.41, "r²SCAN": {"site_without_the_guest": {"neighbours": "8 Si at a mean 2.83 Å, 4 Mo at a mean 2.60 Å and 3 C at a mean 3.67 Å", "Voronoi_volume_A3": 14.3}, "guest_off_that_site_A": 0.74, "guest_to_neighbours_A": {"C": [2.41], "Si": [2.51, 2.55, 2.65, 2.66, 2.74, 2.94, 3.07], "Mo": [2.59, 2.7, 2.79, 3.15]}, "guest_Voronoi_volume_A3": 14.5, "largest_move_of_the_host_A": 0.34, "guest_Bader_charge_e": 0.44, "guest_Hirshfeld_moment_muB": 0.0, "segregation_energy_eV": -2.84}}, {"form": "in place of Si, 1.1 Å from the plane (the roomiest site)", "such_places_per_nm2": 1.41, "r²SCAN": {"site_without_the_guest": {"neighbours": "4 Mo at a mean 2.63 Å, 7 Si at a mean 2.77 Å and 3 C at a mean 3.53 Å", "Voronoi_volume_A3": 14.4}, "guest_to_neighbours_A": {"Mo": [2.6, 2.66, 2.67, 2.83], "Si": [2.62, 2.65, 2.66, 2.66, 2.72, 2.9], "C": [2.98, 3.57, 3.64]}, "guest_Voronoi_volume_A3": 14.7, "largest_move_of_the_host_A": 0.27, "guest_Bader_charge_e": 0.38, "guest_Hirshfeld_moment_muB": 0.0, "segregation_energy_eV": -2.71}}, {"form": "in place of Si, 0.6 Å from the plane", "such_places_per_nm2": 1.41, "r²SCAN": {"site_without_the_guest": {"neighbours": "6 Si at a mean 2.69 Å, 4 Mo at a mean 2.62 Å and 3 C at a mean 3.52 Å", "Voronoi_volume_A3": 14.2}, "guest_off_that_site_A": 0.73, "guest_to_neighbours_A": {"C": [2.44], "Si": [2.46, 2.55, 2.57, 2.72, 2.73, 2.91, 3.06], "Mo": [2.63, 2.68, 2.91, 3.22]}, "guest_Voronoi_volume_A3": 14.6, "largest_move_of_the_host_A": 0.41, "guest_Bader_charge_e": 0.31, "guest_Hirshfeld_moment_muB": 0.0, "segregation_energy_eV": -2.46}}, {"form": "in place of Si, 3.5 Å from the plane (the tightest site)", "such_places_per_nm2": 1.41, "r²SCAN": {"site_without_the_guest": {"neighbours": "5 Mo at a mean 2.58 Å and 8 Si at a mean 2.82 Å", "Voronoi_volume_A3": 13.1}, "guest_to_neighbours_A": {"Mo": [2.54, 2.58, 2.59, 2.59, 2.71], "Si": [2.6, 2.63, 2.69, 2.72, 2.74, 3.03, 3.18]}, "guest_Voronoi_volume_A3": 13.7, "largest_move_of_the_host_A": 0.12, "guest_Bader_charge_e": 0.4, "guest_Hirshfeld_moment_muB": 0.0, "segregation_energy_eV": -0.69}}], "lowest_form": {"segregation_energy_eV": {"r²SCAN": -3.43, "PBEsol": -3.43, "RPBE": -3.25}, "agreement": "The methods agree on the sign. In r²SCAN, PBEsol and RPBE the interface binds the guest. They span 0.18 eV, or 5% of the largest."}, "cohesion": {"method": "The cell is parted between its two materials by 13 Å of vacuum, with a dipole correction, and relaxed. The change in the work of separation is the guest's energy on the faces less that in its lowest form at the interface (Rice and Wang's measure), so a positive one strengthens it and a negative one embrittles it. This is ideal brittle parting, with no plasticity, and it matters only as far as the guest gathers there. r²SCAN relaxed 2 of the potential's forms on the faces. The two materials stay joined at the cell's second interface.", "lab_check": "This sort missed its lab check, of the sign of a guest's effect on adhesion. With the guest in the lowest form that counted on either face, r²SCAN (in some cases r²SCAN+rVV10) had the right sign in 12 of 13 cases where it lowers a measured adhesion, and in 6 of 11 where it raises one (3 of 11 before we found values on oxides' faces unsound, and stopped counting them). With the guest kept on the wire's face those were 9 of 13 and 9 of 11. Most of the measurements are loose, and a bare face can be far more reactive than a real one.", "doubts": ["Some of these results are doubtful; see the notes after them."], "with_the_guest_on_the_face_of_the_wire": {"form": "in place of Si, in the outermost plane of the face of MoSi2", "r²SCAN": {"site_without_the_guest": {"neighbours": "4 Si at a mean 2.61 Å and 4 Mo at a mean 2.61 Å"}, "guest_to_neighbours_A": {"Si": [2.58, 2.65, 2.65, 2.69], "Mo": [2.61, 2.62, 2.63, 2.67]}, "largest_move_of_the_host_A": 0.15, "guest_Bader_charge_e": 0.38, "guest_Hirshfeld_moment_muB": 0.0, "change_in_work_function_eV": 0.32, "segregation_energy_eV": -2.92}, "PBEsol": {"guest_Hirshfeld_moment_muB": 0.0}, "RPBE": {"guest_Hirshfeld_moment_muB": 0.0}, "change_in_work_of_separation_eV_per_guest": {"r²SCAN": 0.5, "PBEsol": 0.55, "RPBE": 0.45}, "at_this_coverage": {"r²SCAN": {"J_m2": 0.11, "percent_of_the_clean_work": 3.4}}, "agreement": "The methods agree on the sign. In r²SCAN, PBEsol and RPBE it raises the work of separation of the interface. They span 0.10 eV, or 18% of the largest."}, "with_the_guest_on_the_face_of_the_other_material": {"form": "1.9 Å beyond the outermost plane of the face of SiC, with one Si site left empty on the other face", "r²SCAN": {"site_without_the_guest": {"neighbours": "4 Si at a mean 2.61 Å and 4 Mo at a mean 2.61 Å"}, "guest_to_neighbours_A": {"Si": [2.51, 2.51, 2.51], "C": [2.67]}, "largest_move_of_the_host_A": 0.15, "guest_Bader_charge_e": 0.23, "guest_Hirshfeld_moment_muB": 2.84, "change_in_work_function_eV": -0.84, "segregation_energy_eV": -1.29}, "PBEsol": {"guest_Hirshfeld_moment_muB": 2.54}, "RPBE": {"guest_Hirshfeld_moment_muB": 2.74}, "change_in_work_of_separation_eV_per_guest": {"r²SCAN": 2.14, "PBEsol": 2.72, "RPBE": 2.0}, "at_this_coverage": {"r²SCAN": {"J_m2": 0.48, "percent_of_the_clean_work": 14.8}}, "agreement": "The methods agree on the sign. In r²SCAN, PBEsol and RPBE it raises the work of this parting, which isn't the easiest. They span 0.72 eV, or 26% of the largest."}, "notes_on_the_results": {"doubts": ["In r²SCAN, PBEsol and RPBE, on the faces, the cell without the guest is magnetic, and the guest can change its moments."]}}, "structure": {"about": "The lowest form at the interface, relaxed in r²SCAN, in Å, from the guest outwards. The interface is normal to z.", "cell": [[9.035, 0.0, 0.0], [4.496, 7.837, 0.0], [-0.496, 0.055, 24.047]], "atoms": "Mo 0.00 0.00 0.00; C -0.04 -0.24 2.30; Si 1.57 0.69 1.85; Si -1.65 0.69 1.81; Si -2.25 -1.23 -0.68; Mo 0.02 -2.53 -0.82; Si 2.26 -1.26 -0.68; Si -0.03 -2.08 1.71; Mo 2.22 1.36 -0.71; Si -0.01 2.65 -0.60; Mo -2.24 1.38 -0.74; Si 1.09 0.74 -2.82; Mo -1.13 -0.55 -2.92; Si 1.13 -1.84 -2.93; Si -1.13 2.04 -2.89; Si -0.04 3.28 1.85; C 1.45 2.40 2.52; C -1.56 2.41 2.48; C 2.98 -0.27 2.51; C -3.06 -0.27 2.49; C 1.50 -2.87 2.41; Si 3.04 -1.98 1.81; C -1.56 -2.86 2.41; Si -3.10 -1.99 1.80; Si -0.04 -0.26 4.29; Si -1.13 -3.17 -2.94; Si -2.18 -3.88 -0.61; Mo 3.41 -0.55 -2.88; Si 2.22 -3.86 -0.67; Si -3.38 0.76 -2.89; Si 4.52 0.16 -0.50; Mo 1.11 3.38 -2.87; Si 2.90 3.22 1.75; Si -3.41 -1.87 -2.86; Si 4.47 0.57 1.81; Si 3.37 2.05 -2.93; Si -0.02 0.13 -5.15; C -0.05 1.47 4.96; Mo -4.49 -2.54 -0.53; Si 1.46 2.36 4.38; Si -1.55 2.37 4.35; C -1.53 -1.14 4.93; Si 2.98 -0.27 4.37; C 1.46 -1.14 4.97; Si -3.06 -0.27 4.35; Si 4.53 2.71 -0.77; Si 1.49 -2.88 4.32; Si -1.55 -2.88 4.30; C 4.45 2.36 2.33; Si -2.25 -1.17 -5.14; Mo 0.01 -2.49 -5.17; Si 2.27 -1.16 -5.15; Mo 2.25 1.44 -5.15; Mo -2.26 1.44 -5.16; Si 0.00 2.75 -5.15; C -4.55 -2.85 2.57; C 2.97 1.47 4.98; C -3.07 1.48 4.94; C -0.03 -3.75 4.92; Si 4.46 2.35 4.29; Si 2.26 -3.79 -5.17; Si -2.27 -3.79 -5.17; Si 4.51 0.13 -5.15; C -4.56 -1.13 5.03; C -3.03 -3.74 5.00; Si -4.55 -2.87 4.42; Si -0.04 1.45 6.86; Si 5.99 3.23 1.72; Si -5.62 -3.16 -2.89; Si -1.54 -1.16 6.83; Si 1.47 -1.16 6.89; Mo 5.65 3.37 -2.94; Mo -4.51 -2.48 -5.15; Si 4.52 2.75 -5.18; Mo -1.14 -0.50 -7.41; Si 1.13 0.82 -7.43; C -1.56 0.57 7.44; Si -3.07 1.45 6.84; Si 2.97 1.44 6.89; C 1.45 0.58 7.54; Si 1.11 -1.81 -7.43; C -0.04 -2.04 7.48; Si -1.15 2.12 -7.42; Si -0.03 -3.78 6.83; Mo 3.38 -0.49 -7.39; Si -1.12 -3.10 -7.44; C -0.03 3.20 7.49; Si -3.38 0.82 -7.43; Mo 1.11 3.43 -7.41; C -3.05 -2.02 7.49; Si -3.40 -1.81 -7.42; Si -4.57 -1.15 6.91; C 2.97 -2.05 7.56; Si -3.03 -3.77 6.87; Si 3.36 2.11 -7.42; C 2.97 3.18 7.49; C -6.06 -3.74 5.01; C 4.48 0.59 7.54; Si -1.55 0.55 9.32; Si -0.04 -2.07 9.37; Si 1.46 0.54 9.48; Si -0.05 0.19 -9.68; Si -5.63 -3.10 -7.43; Si -6.05 -3.77 6.88; Si -0.01 3.18 9.39; Mo 5.63 3.43 -7.41; Si 2.25 -1.12 -9.63; Mo -0.02 -2.43 -9.67; Mo 2.24 1.50 -9.64; Mo -2.27 1.50 -9.64; Si -2.25 -1.12 -9.72; C -0.11 -0.33 10.05; Si -3.03 -2.04 9.37; C 5.96 3.19 7.45; Si 0.00 2.81 -9.74; Si 2.97 -2.06 9.49; C -1.54 2.30 9.87; Si 2.99 3.17 9.36; C 2.96 -0.32 10.04; C -1.55 -2.94 9.94; Si 4.47 0.55 9.46; C 1.49 2.33 10.11; C -3.01 -0.31 10.04; C 1.43 -2.98 10.05; Si 2.24 -3.76 -9.68; Si 4.50 0.19 -9.63; Si -2.28 -3.74 -9.75; Mo -4.52 -2.42 -9.64; Si 4.50 2.82 -9.72; C 4.50 2.33 10.04; C -4.51 -2.92 10.12; Si 5.97 3.16 9.32; Si 1.08 0.84 -11.85; Mo -1.16 -0.42 -11.95; Si 1.14 -1.73 -11.87; Si -1.62 2.25 11.75; Mo 3.38 -0.43 -11.76; Si -1.61 -2.98 11.83; Si -3.39 0.88 -11.83; Mo 1.10 3.49 -11.91; Si -3.45 -1.76 -11.99; Si 3.32 2.14 -12.00; Si -5.70 -3.06 -11.85; Mo 5.63 3.47 -11.95"}, "run_times": ["relaxations with the learned potential PET-MAD, which propose the guest's sites, 3 runs (81 to 144 atoms): 51 to 611 s each on 16 vCPUs (AMD EPYC).", "r²SCAN relaxation, 18 runs (81 to 144 atoms): 65 to 1,854 s each on 8 vCPUs (AMD EPYC, Intel Xeon).", "r²SCAN single point, with a search for lower electronic states, in the DFT code, 3 runs (81 atoms): 231 to 405 s each on 8 vCPUs (AMD EPYC).", "r²SCAN single point, with a search for lower electronic states, in the DFT code, 9 runs (81 to 144 atoms): 239 to 586 s each on 16 vCPUs (AMD EPYC, Intel Xeon).", "PBEsol stresses of the perfect crystal, for its lattice, in the DFT code (3 atoms): 20 s on 16 vCPUs (AMD EPYC).", "PBEsol single point, with a search for lower electronic states, in the DFT code, 3 runs (81 to 144 atoms): 89 to 190 s each on 16 vCPUs (AMD EPYC, Intel Xeon).", "PBEsol single point, with a search for lower electronic states, in the DFT code, 3 runs (81 atoms): 78 to 183 s each on 8 vCPUs (AMD EPYC).", "RPBE stresses of the perfect crystal, for its lattice, in the DFT code (3 atoms): 19 s on 16 vCPUs (AMD EPYC).", "RPBE single point, with a search for lower electronic states, in the DFT code, 3 runs (81 to 144 atoms): 100 to 183 s each on 16 vCPUs (AMD EPYC, Intel Xeon).", "RPBE single point, with a search for lower electronic states, in the DFT code, 3 runs (81 atoms): 99 to 178 s each on 8 vCPUs (AMD EPYC).", "r²SCAN single point, with a search for lower electronic states, in the DFT code, 4 runs (144 atoms): 51 to 88 s each on one H200.", "PBEsol single point, with a search for lower electronic states, in the DFT code, 3 runs (144 atoms): 21 to 46 s each on one H200.", "RPBE single point, with a search for lower electronic states, in the DFT code, 3 runs (144 atoms): 28 to 54 s each on one H200.", "r²SCAN single point, with a search for lower electronic states, in the DFT code, 3 runs (81 to 432 atoms): 16 to 69 s each on one H100.", "rev-vdW-DF2 stresses of the perfect crystal, for its lattice, in the DFT code (3 atoms): 36 s on 16 vCPUs (Intel Xeon).", "rev-vdW-DF2 single point, with a search for lower electronic states, in the DFT code, 2 runs (81 atoms): 112 to 136 s each on 8 vCPUs (AMD EPYC).", "r²SCAN relaxation (432 atoms): 32 s on one H100.", "PBEsol single point, with a search for lower electronic states, in the DFT code, 2 runs (432 atoms): 35 s each on one H100.", "RPBE single point, with a search for lower electronic states, in the DFT code, 2 runs (432 atoms): 29 to 32 s each on one H100.", "rev-vdW-DF2 single point, with a search for lower electronic states, in the DFT code, 2 runs (432 atoms): 34 to 38 s each on one H100."]}